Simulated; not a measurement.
{"material": "amorphous SiO₂/largely crystalline HfO₂ with an oxide layer of 50% Mg and 50% Nb, at 10.9×10¹⁴ cations/cm²", "family": "thinner and thicker dipole layers between amorphous silica and largely crystalline hafnia", "design": {"dopant": "Mg", "codopant": "Nb", "share": 50, "cations": 12}, "added_cations_1e14_per_cm2": {"Mg": 5.44, "Nb": 5.44}, "method": "Learned potentials made this structure. NEP89 quenched the two films, and PET-MAD relaxed them, and then, with every mass set to 25 u, melted the middle of the stack at 5000 K, held it at 3200 K for 4.5 ps, cooled it to 1400 K in 9 ps and then to 100 K, and relaxed it. r²SCAN at 500 eV (PAW, Γ point, dipole correction) then relaxed it for up to 12 steps, towards 0.12 eV/Å. Atoms tagged 0 stayed where the potentials put them, and those tagged 2 moved as one body. The undoped stacks' and crystalline oxides' values were calculated beforehand in the DFT code, with the same PAW files. A threshold shift is the vacuum step of a blank, which is the same stack with a layer of HfO₂, less this stack's. The blank's layer has as many cations as this one. What HSE06 adds to the blank is taken from a blank with eight. No cell was tested for whether bonds still join the silica to the hafnia.", "check_against_measurements": "At this dose the method failed its check. With La, Al and Y, mean shifts from the blank were 0.37 V off, where predicting no shift gives 0.29, though the three came out in the measured order. From the stack with no layer, which wasn't the check's zero, they were 0.20 V off. The measured values were interpolated or scaled from other doses, and the other elements and quantities are unchecked at this one. Measured with Mg alone, in other stacks: −0.2 V (Ritzenthaler et al., ICICDT 2015) and −0.5 V (Sato et al., VLSI Symposium 2008), both at unknown doses. No measured shift was compared for Nb.", "limits": "There is no silicon channel, gate metal or fixed charge, and the layer was put at the interface by hand. The potentials have no explicit long-range electrostatics. PET-MAD's energies favour large dipoles more than r²SCAN's do, so it probably exaggerates differences between layers. The slab's free faces can set its gap. The melt's height is fixed by an assumed volume for each oxide, which the added thickness mostly repeats.", "note": "This is one small glass. Its step scatters from glass to glass by 0.6 to 1.2 V, depending on the layer, so only the mean of many is a prediction. A state's shares are as the DFT code divides it among the atoms, and another division would give other shares.", "zero_of_the_shifts": "The blank only adds HfO₂ to HfO₂, which should shift nothing, yet its vacuum step lies 0.41 ± 0.05 V from that of the stack with no layer, for an unknown cause. So the zero of these shifts is unsure by about that much, and those from the blank were mostly more negative than the measured ones. This layer's mean shift is negative from the blank and positive from the stack with no layer, so the calculation doesn't show which way it moves a threshold.", "threshold_shift_of_all_cells_V": {"mean": -0.16, "standard_error": 0.075, "cells": 128, "mean_from_the_stack_with_no_layer": 0.25}, "r2SCAN": {"vacuum_step_hafnia_less_silica_eV": -2.505, "slab_gap_eV": 1.964, "highest_filled_state_shares": {"Si": 0.04, "O": 0.94, "Hf": 0.0, "Nb": 0.0, "Mg": 0.01}, "lowest_empty_state_shares": {"Si": 0.0, "O": 0.31, "Hf": 0.05, "Nb": 0.64, "Mg": 0.0}, "threshold_shift_V": 1.863, "largest_force_left_eV_per_angstrom": 0.063, "dopants": {"Mg": {"effective_coordination_number": 4.55, "oxygen_bond_angstrom": 2.059, "share_of_its_oxygens_on_Si": 0.5, "share_of_its_oxygens_on_Hf": 0.5}, "Nb": {"effective_coordination_number": 4.94, "oxygen_bond_angstrom": 1.942, "share_of_its_oxygens_on_Si": 0.2, "share_of_its_oxygens_on_Hf": 0.6}}, "Si_O_Si_bridges": 40, "oxygens_on_one_Si": 16, "O_O_bonds": 0}, "structure_from_the_learned_potentials": {"cell_angstrom": [10.5, 10.5, 30.0], "elements": "Si Si O O Si O Si O Si Si O O O O O O Si O O Si O O Si O O O O O Si O O O O Si O O Si Si O O Si O Si Si O O Si Si O O O O O O Si O O O O O O O Si O O Si O Si Si O O Si O O O O O O Hf O Hf O O O Hf O O O O O O O Hf O O Hf O O O Hf O Hf Hf Hf Hf O Hf O Hf Hf O Hf O O O O O Hf O O Hf Hf O O Hf Hf O O O O O O O O O Hf Hf O O O Hf O Hf Hf Nb O Nb O O Nb O O Mg O O Mg Mg O O O O O O O Nb Mg O O O Mg Nb O Nb O O Mg O", "tags": "010100001110000111011110010011111110011000011100010101100011100111101110222111122111211111221222111121221221211221212112212121111211122211211112111111111111111111111111111111111", "positions_angstrom": [[4.026, 0.804, 5.974], [9.404, 3.552, 10.543], [7.85, 9.579, 5.128], [7.782, 6.883, 9.724], [6.425, 9.243, 5.886], [7.815, 1.216, 8.342], [9.622, 6.257, 5.804], [5.628, 2.714, 8.622], [4.925, 8.316, 10.4], [2.6, 2.852, 10.504], [1.62, 9.048, 11.765], [0.784, 2.546, 5.284], [5.471, 4.987, 5.335], [0.204, 5.222, 5.103], [9.85, 6.064, 7.422], [5.401, 7.718, 8.98], [6.922, 2.107, 9.438], [3.618, 1.924, 11.351], [6.724, 6.075, 7.396], [6.463, 6.482, 8.902], [10.127, 4.185, 9.28], [9.756, 2.041, 11.248], [9.357, 4.218, 13.435], [9.876, 7.841, 5.457], [8.093, 5.905, 5.294], [8.135, 0.308, 13.066], [2.8, 4.302, 5.223], [1.184, 4.244, 7.296], [1.474, 9.223, 13.379], [6.225, 1.385, 10.736], [1.376, 6.151, 9.251], [2.128, 1.898, 9.251], [5.579, 3.296, 12.476], [4.802, 4.09, 8.877], [5.75, 5.198, 9.563], [3.598, 0.368, 7.508], [8.024, 10.09, 8.252], [2.637, 9.066, 10.514], [3.417, 7.55, 10.609], [4.524, 2.376, 5.818], [1.084, 0.961, 5.587], [5.212, 10.276, 5.502], [9.383, 9.387, 5.698], [7.842, 8.175, 10.741], [9.398, 4.559, 11.847], [3.58, 4.058, 9.928], [1.238, 4.073, 5.684], [2.177, 0.593, 8.297], [4.113, 4.438, 7.475], [2.852, 4.217, 14.698], [6.049, 7.687, 5.488], [4.153, 9.757, 10.527], [2.629, 0.649, 5.106], [8.113, 9.478, 9.754], [6.289, 4.16, 13.639], [6.734, 9.429, 7.488], [9.28, 9.691, 7.303], [1.032, 0.646, 7.174], [7.881, 3.265, 10.018], [1.557, 3.734, 11.29], [1.918, 9.75, 9.238], [10.432, 10.447, 5.005], [4.257, 4.004, 5.918], [8.877, 7.985, 11.897], [2.478, 6.361, 12.937], [5.135, 1.805, 11.892], [0.783, 0.245, 13.43], [0.467, 5.274, 8.316], [2.782, 2.94, 15.691], [6.252, 8.286, 11.336], [5.007, 0.714, 13.054], [6.55, 6.152, 5.801], [5.463, 9.831, 24.183], [7.929, 8.411, 22.84], [2.913, 9.954, 24.296], [6.691, 3.181, 20.209], [4.13, 2.984, 19.864], [0.195, 1.286, 22.247], [2.505, 3.233, 18.615], [10.436, 9.982, 24.339], [9.765, 1.408, 23.986], [4.545, 6.402, 15.46], [0.132, 8.242, 22.246], [1.428, 3.1, 20.496], [9.532, 4.745, 23.853], [1.314, 6.589, 20.524], [9.298, 6.553, 19.995], [4.005, 6.613, 20.346], [9.096, 1.34, 18.53], [0.177, 4.853, 22.182], [3.024, 6.612, 24.224], [7.953, 4.56, 22.669], [5.302, 1.383, 20.266], [0.528, 3.071, 24.133], [8.398, 6.437, 24.314], [6.684, 10.016, 22.613], [6.731, 3.284, 17.346], [3.848, 8.183, 18.383], [5.4, 4.81, 22.23], [2.596, 6.617, 18.875], [5.492, 1.355, 22.377], [5.185, 8.358, 19.986], [4.168, 8.294, 23.734], [1.858, 3.067, 22.607], [4.286, 0.012, 14.727], [2.681, 8.321, 22.32], [1.569, 10.017, 22.69], [6.317, 5.841, 13.415], [4.22, 1.108, 23.987], [0.155, 1.284, 20.083], [9.227, 8.613, 18.488], [9.59, 8.086, 23.891], [0.338, 6.497, 24.195], [1.721, 6.465, 16.141], [2.758, 4.859, 22.38], [9.396, 3.001, 20.343], [5.745, 1.798, 24.995], [5.314, 5.031, 20.183], [0.512, 8.267, 14.243], [8.615, 3.017, 24.695], [6.894, 6.386, 22.797], [10.365, 4.799, 20.093], [8.004, 0.927, 23.265], [8.978, 4.521, 18.364], [4.287, 4.995, 23.888], [8.212, 6.708, 18.202], [1.324, 8.196, 18.508], [6.441, 5.511, 18.593], [1.27, 10.01, 20.595], [3.444, 3.072, 24.058], [1.752, 1.319, 18.685], [7.831, 9.968, 16.912], [2.767, 1.538, 14.925], [5.516, 6.824, 24.171], [2.698, 1.203, 22.466], [1.651, 6.521, 22.626], [5.464, 4.853, 16.86], [6.672, 10.146, 20.582], [5.976, 4.35, 24.675], [8.032, 8.254, 14.591], [2.729, 9.97, 18.078], [9.636, 6.697, 16.881], [0.022, 8.353, 20.064], [6.805, 2.864, 23.755], [9.718, 1.213, 12.949], [6.797, 8.373, 18.745], [7.777, 10.296, 15.084], [6.534, 1.114, 18.63], [9.274, 10.15, 20.346], [7.953, 2.926, 18.812], [6.486, 6.679, 20.852], [9.872, 5.431, 14.354], [9.526, 7.276, 13.523], [10.196, 2.854, 13.805], [1.374, 9.935, 16.62], [0.831, 0.978, 15.595], [2.265, 5.631, 10.883], [4.17, 10.325, 19.787], [6.292, 0.901, 15.288], [2.923, 9.216, 14.085], [5.555, 8.86, 14.824], [4.138, 0.165, 16.845], [5.215, 8.611, 22.035], [1.389, 3.11, 16.553], [6.416, 7.226, 14.744], [0.497, 8.139, 16.444], [7.839, 3.729, 13.764], [6.92, 6.362, 16.334], [3.89, 5.059, 18.287], [0.163, 5.121, 16.366], [7.921, 10.023, 18.901], [5.584, 3.951, 15.06], [2.84, 6.089, 14.663], [9.382, 0.758, 15.179], [3.93, 2.974, 16.895], [5.58, 1.636, 16.949], [1.262, 4.89, 18.569]]}, "structure_after_r2SCAN": {"cell_angstrom": [10.5, 10.5, 30.0], "elements": "Si Si O O Si O Si O Si Si O O O O O O Si O O Si O O Si O O O O O Si O O O O Si O O Si Si O O Si O Si Si O O Si Si O O O O O O Si O O O O O O O Si O O Si O Si Si O O Si O O O O O O Hf O Hf O O O Hf O O O O O O O Hf O O Hf O O O Hf O Hf Hf Hf Hf O Hf O Hf Hf O Hf O O O O O Hf O O Hf Hf O O Hf Hf O O O O O O O O O Hf Hf O O O Hf O Hf Hf Nb O Nb O O Nb O O Mg O O Mg Mg O O O O O O O Nb Mg O O O Mg Nb O Nb O O Mg O", "tags": "010100001110000111011110010011111110011000011100010101100011100111101110222111122111211111221222111121221221211221212112212121111211122211211112111111111111111111111111111111111", "positions_angstrom": [[4.026, 0.804, 5.974], [9.384, 3.523, 10.495], [7.85, 9.579, 5.128], [7.813, 6.842, 9.733], [6.425, 9.243, 5.886], [7.815, 1.216, 8.342], [9.622, 6.257, 5.804], [5.628, 2.714, 8.622], [4.976, 8.291, 10.393], [2.59, 2.843, 10.47], [1.628, 8.92, 11.626], [0.784, 2.546, 5.284], [5.471, 4.987, 5.335], [0.204, 5.222, 5.103], [9.85, 6.064, 7.422], [5.483, 7.738, 8.977], [6.928, 2.104, 9.392], [3.645, 1.915, 11.258], [6.724, 6.075, 7.396], [6.49, 6.462, 8.902], [10.137, 4.174, 9.272], [9.71, 1.984, 11.16], [9.384, 4.071, 13.399], [9.876, 7.841, 5.457], [8.093, 5.905, 5.294], [7.966, 0.233, 12.8], [2.8, 4.302, 5.223], [1.184, 4.244, 7.296], [1.475, 9.092, 13.216], [6.258, 1.29, 10.633], [1.368, 6.169, 9.24], [2.082, 1.889, 9.246], [5.688, 3.218, 12.308], [4.803, 4.091, 8.867], [5.74, 5.201, 9.568], [3.598, 0.368, 7.508], [8.024, 10.09, 8.252], [2.675, 8.976, 10.401], [3.482, 7.488, 10.528], [4.524, 2.376, 5.818], [1.084, 0.961, 5.587], [5.212, 10.276, 5.502], [9.383, 9.387, 5.698], [7.884, 8.154, 10.712], [9.367, 4.48, 11.831], [3.562, 4.059, 9.9], [1.238, 4.073, 5.684], [2.177, 0.593, 8.297], [4.113, 4.438, 7.475], [2.672, 4.548, 14.688], [6.049, 7.687, 5.488], [4.167, 9.709, 10.501], [2.629, 0.649, 5.106], [8.119, 9.468, 9.75], [6.318, 4.14, 13.466], [6.734, 9.429, 7.488], [9.28, 9.691, 7.303], [1.032, 0.646, 7.174], [7.856, 3.28, 9.986], [1.557, 3.702, 11.287], [1.939, 9.715, 9.181], [10.432, 10.447, 5.005], [4.257, 4.004, 5.918], [8.966, 7.988, 11.837], [2.435, 6.333, 12.719], [5.165, 1.751, 11.747], [0.688, 0.04, 13.278], [0.467, 5.274, 8.316], [2.669, 3.084, 15.378], [6.291, 8.241, 11.367], [4.989, 0.617, 12.855], [6.55, 6.152, 5.801], [5.188, 9.938, 23.842], [7.654, 8.519, 22.499], [2.639, 10.061, 23.955], [6.447, 3.269, 19.935], [3.89, 3.076, 19.541], [-0.081, 1.415, 21.915], [2.264, 3.31, 18.285], [10.162, 10.089, 23.998], [9.49, 1.515, 23.645], [4.426, 6.604, 15.085], [-0.14, 8.318, 21.911], [1.178, 3.217, 20.158], [9.257, 4.852, 23.512], [1.062, 6.666, 20.142], [9.042, 6.676, 19.7], [3.738, 6.729, 19.956], [8.87, 1.447, 18.218], [-0.09, 4.966, 21.851], [2.75, 6.719, 23.883], [7.678, 4.667, 22.328], [5.057, 1.482, 19.934], [0.254, 3.178, 23.792], [8.123, 6.544, 23.973], [6.41, 10.123, 22.272], [6.534, 3.451, 17.071], [3.624, 8.293, 18.009], [5.121, 4.931, 21.889], [2.324, 6.739, 18.419], [5.218, 1.462, 22.036], [4.935, 8.436, 19.64], [3.893, 8.401, 23.393], [1.583, 3.174, 22.266], [4.17, 0.062, 14.509], [2.406, 8.428, 21.979], [1.295, 10.124, 22.349], [6.413, 5.799, 13.178], [3.945, 1.215, 23.646], [-0.097, 1.385, 19.752], [9.002, 8.701, 18.161], [9.315, 8.194, 23.55], [0.063, 6.604, 23.854], [1.7, 6.65, 16.231], [2.484, 4.966, 22.038], [9.159, 3.101, 20.035], [5.471, 1.905, 24.654], [5.016, 5.15, 19.834], [0.677, 7.959, 14.081], [8.341, 3.124, 24.354], [6.619, 6.493, 22.455], [10.115, 4.916, 19.766], [7.729, 1.034, 22.924], [8.692, 4.662, 18.131], [4.013, 5.102, 23.547], [7.996, 6.791, 17.879], [1.1, 8.41, 18.229], [6.146, 5.666, 18.27], [0.998, 10.126, 20.308], [3.169, 3.179, 23.716], [1.52, 1.392, 18.389], [7.62, 10.062, 16.621], [2.736, 1.708, 14.551], [5.242, 6.931, 23.829], [2.423, 1.31, 22.124], [1.376, 6.628, 22.284], [5.22, 4.964, 16.539], [6.426, 10.247, 20.245], [5.701, 4.457, 24.334], [8.008, 8.194, 14.389], [2.54, 10.087, 17.75], [9.488, 6.765, 16.622], [-0.227, 8.45, 19.748], [6.53, 2.972, 23.414], [9.612, 1.032, 12.787], [6.562, 8.472, 18.413], [7.501, 10.292, 14.778], [6.323, 1.25, 18.321], [9.024, 10.242, 20.021], [7.707, 3.02, 18.552], [6.212, 6.797, 20.517], [9.956, 5.296, 14.272], [9.526, 7.112, 13.41], [10.18, 2.668, 13.708], [1.244, 10.056, 16.236], [0.661, 1.177, 15.305], [2.292, 5.581, 10.8], [3.926, 10.428, 19.461], [6.146, 1.04, 15.028], [2.929, 9.059, 13.947], [5.642, 9.032, 14.583], [3.995, 0.295, 16.573], [4.935, 8.73, 21.692], [1.258, 3.083, 16.25], [6.363, 7.266, 14.416], [0.321, 8.253, 16.272], [7.844, 3.68, 13.782], [6.78, 6.388, 16.008], [3.628, 5.134, 17.975], [0.125, 5.214, 16.225], [7.683, 10.111, 18.577], [5.422, 4.018, 14.786], [2.635, 6.45, 14.474], [9.221, 0.65, 14.864], [3.78, 3.066, 16.617], [5.409, 1.807, 16.641], [0.969, 4.929, 18.196]]}, "run_times": ["melt and quench of 2 cells with the learned potential PET-MAD, 64 runs (177 atoms): 2,523 to 6,088 s each on 4 vCPUs (AMD EPYC, Intel Xeon).", "r²SCAN relaxation, 128 runs (177 atoms): 108 to 919 s each on 16 vCPUs (AMD EPYC, Intel Xeon).", "HSE06 single point, 4 runs (177 atoms): 481 to 632 s each on 16 vCPUs (AMD EPYC)."]}